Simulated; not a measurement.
{"formula": "Ti2Fe3Sn", "space_group": "P6_3/mmc", "property": "relaxed structure and formation energy", "method": {"name": "r²SCAN", "program": "dft", "known_error": "On magnetic metals in our tests, it missed measured formation enthalpies by 0.08 eV per atom and volumes by 2% on average. Its competing phases and elements may have used any of our builds. Put on one zero, their energies agreed within 0.13 meV per atom in nine of ten, but about one magnetic run in fifty ended in another state."}, "notes": ["A learned potential took the relaxation's first steps, and DFT finished it. No distortion of lower symmetry was looked for, except any that an order of spins or orbitals brings, so the crystal may be unstable against one.", "The values with spin–orbit coupling rest on a further run, with no atom moved and the spins started along c. All the others leave it out.", "The hull is built from a list of measured and predicted phases of these elements, in the same method. Most of those were relaxed by a learned potential and then loosely by DFT, which in a few left the potential's cell as it was.", "In our tests the cohesive energies of 22 transition metals missed by 0.4 eV per atom on average, and a compound carries its elements' errors in proportion.", "The states at the Fermi level are averaged over about 0.1 eV.", "Our list of phases has no other structure of this formula, so none was compared.", "r²SCAN puts the magnetic metals Cr, Fe and Co too low in energy beside many of their compounds, so one that has been made can seem unstable, most of all where that element is among its competing phases. In our tests, the formation energies of CoSb, Co₂P, Zr₂Co, HfCo₂, FeGe, FeSi and Cr₃Si lay about 0.1 to 0.2 eV per atom above measured ones, but those of Pt's alloys with Cr or Fe (CrPt₃, FePt, FePt₃ and Fe₃Pt) lay about as far below. r²SCAN puts grey tin, the reference for Sn, about 0.1 eV per atom too far below white tin, the metal (against the real difference in Mehl et al., arXiv:2010.07168). So a metal's formation energy can be about 0.1 eV too high for each Sn atom, as our fit to measured intermetallics also finds, with a wide scatter. That changes its energy above the hull only where elemental Sn is a competing phase.", "r²SCAN can give a metal moments that are too large, or that the real one lacks, and can choose the wrong order."], "values": {"formation_energy_eV_per_atom": -0.18, "energy_above_hull_meV_per_atom": 55, "cohesive_energy_eV_per_atom": 4.62, "band_gap_eV": 0.0, "states_at_fermi_level_per_eV_per_atom": 0.46, "unenhanced_sommerfeld_coefficient_mJ_per_K2_per_mol_of_atoms": 1.09, "density_g_per_cm3": 7.09, "volume_Å3_per_atom": 14.92, "magnetic_order": "ferrimagnetic", "kind_of_order_is_decided_in_this_method": true, "net_moment_μB_per_formula_unit": 4.23, "formation_energy_with_spin_orbit_eV_per_atom": -0.181, "band_gap_with_spin_orbit_eV": 0.0, "states_at_fermi_level_with_spin_orbit_per_eV_per_atom": 0.47, "dimensions_of_bonding": 3, "is_polar": false, "nearest_neighbours_Å": {"Fe–Fe": 2.35, "Fe–Sn": 2.59, "Ti–Fe": 2.91}, "neighbours": {"Ti": "9 Fe (6 at 2.91 and 3 at 3.01 Å), 3 Sn at 2.92 Å and 4 Ti (1 at 3.04 and 3 at 3.09 Å)", "Fe": "4 Fe (2 at 2.35 and 2 at 2.61 Å), 2 Sn at 2.59 Å and 6 Ti (4 at 2.91 and 2 at 3.01 Å) [icosahedron]", "Sn": "6 Fe at 2.59 Å and 6 Ti at 2.92 Å [icosahedron]"}, "lowest_mixture_of_other_formulas": [{"formula": "Ti3Fe8Sn", "space_group": "R3m", "share_of_atoms": 0.636, "formation_energy_eV_per_atom": -0.174, "structure_is_by_analogy": true}, {"formula": "Ti6Sn5", "space_group": "P6_3/mmc", "share_of_atoms": 0.25, "formation_energy_eV_per_atom": -0.397, "structure_is_from": "the Materials Project"}, {"formula": "TiFe2", "space_group": "Fd-3m", "share_of_atoms": 0.114, "formation_energy_eV_per_atom": -0.218, "structure_is_by_analogy": true}], "energy_above_that_mixture_meV_per_atom": 55}, "structure": {"cell": {"a": 4.953, "c": 8.426}, "sites": [["Ti", "4f", "1/3", "2/3", 0.0696], ["Fe", "6h", 0.8246, 0.6492, 0.25], ["Sn", "2a", 0, 0, 0]], "relaxed_in": "r²SCAN", "before_relaxation": {"source": "a guess, made by putting other elements into a known structure and scaling its cell", "space_group": "P6_3/mmc", "cell": {"a": 4.968, "c": 8.145}, "sites": [["Ti", "4f", "1/3", "2/3", 0.0633], ["Fe", "6h", 0.8306, 0.6612, 0.25], ["Sn", "2a", 0, 0, 0]]}}, "notes_on_the_results": {"notes": ["The formation energy is relative to ω-Ti (lower in r²SCAN than its usual form), ferromagnetic bcc Fe and grey Sn.", "The TiFe₂ in the mixture lies 7 meV per atom below a measured form, which is in space group P6_3/mmc (COD 1539904)."]}, "run_times": {"relaxation_and_ground_state": ["The learned potential PET-OMat, first guess at the structure, which DFT may not use (12 atoms): 11 s on 4 vCPUs (Intel Xeon).", "r²SCAN single point, 2 runs (12 atoms, spin-polarised): 28 s (75 k-points) and 39 s (320 k-points, light settings) on 4 vCPUs.", "r²SCAN relaxation, 2 runs (12 atoms, 320 k-points, spin-polarised): 14 s (6 steps) and 41 s (7 steps) on 16 vCPUs (AMD EPYC).", "r²SCAN single point, 15 runs (12 atoms, 320 k-points, light settings): from 7 s to 48 s (spin-polarised) on 4 vCPUs (AMD EPYC), summing to 7.2 min.", "r²SCAN single point, 51 runs (spin-polarised): from 12 s to 3.3 min (both of those: 12 atoms, 320 k-points, light settings) on 16 vCPUs, summing to 30 min.", "r²SCAN single point with band energies (12 atoms, 600 k-points, bands at 125 k-points, spin-polarised): 24 s on 16 vCPUs (AMD EPYC).", "r²SCAN single point with density of states (12 atoms, 144 k-points, 1,152-point k-mesh for the density of states, spin-polarised): 36 s on 16 vCPUs (Intel Xeon).", "r²SCAN+SOC single point with density of states (12 atoms, 144 k-points, 1,152-point k-mesh for the density of states): 35 s on 16 vCPUs (Intel Xeon).", "Together these used 9.2 vCPU-hours."]}}